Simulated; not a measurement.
{"formula": "CrRhTe4", "space_group": "P2/m", "property": "band gap", "method": {"name": "HSE06, without phonons or spin–orbit coupling", "program": "dft", "known_error": "In our tests HSE06 left no gap in two magnets that are measured to have one of about 1 eV or more."}, "notes": ["The calculation keeps the crystal's symmetry, so it could miss a gap that needs orbitals or charges to order, or atoms to pair.", "The remaining notes are on the crystal's structure and ground state.", "r²SCAN+rVV10 can give a metal moments that are too large, or that the real one lacks, and can choose the wrong order."], "values": {"band_gap_eV": 0.0}, "structure": {"cell": {"a": 5.744, "b": 3.911, "c": 6.68, "beta": 90.39}, "sites": [["Cr", "1a", 0, 0, 0], ["Rh", "1f", 0, 0.5, 0.5], ["Te", "2m", 0.2512, 0, 0.6597], ["Te", "2n", 0.259, 0.5, 0.1706]], "relaxed_in": "r²SCAN+rVV10", "starting_structure": "a calculated one from the Alexandria database"}, "ground_state": {"method": "r²SCAN+rVV10", "program": "dft", "energy_above_hull_meV_per_atom": 58, "band_gap_eV": 0.0, "band_gap_with_spin_orbit_eV": 0.0, "magnetic_order": "antiferromagnetic"}, "run_times": {"this_property": ["HSE06 single point with band energies (12 atoms, 48 k-points, bands at 9 k-points, spin-polarised): 92 s on 16 vCPUs (AMD EPYC).", "HSE06 single point with band energies (12 atoms, 48 k-points, bands at 9 k-points, spin-polarised): 89 s on 32 vCPUs (AMD EPYC).", "PBEsol+U single point, 6 runs (12 atoms, 12 k-points, spin-polarised): 6 to 10 s each on 4 vCPUs (AMD EPYC), summing to 49 s.", "PBEsol+U search for the lowest filling of the orbitals (12 atoms, 12 k-points, spin-polarised, light settings): 5 s on 4 vCPUs (AMD EPYC).", "Together these used 76 vCPU-minutes."]}}